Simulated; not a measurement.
{"formula": "Y3Co7Ni2", "space_group": "R-3m", "property": "orbital make-up of the electronic states", "method": {"name": "r²SCAN, with Löwdin's projections of the states", "program": "our DFT code", "known_error": "In our tests on 61 crystals, our DFT code and VASP agreed within 0.05 eV on a centre and 1 point on a share nine times in ten, but another choice of orbitals often changes a share by 10 to 60% of itself, and typically moves a centre by 0.1 eV, or by 0.3 for an early metal's d and 0.7 for a metal's p."}, "notes": ["Our DFT code projects the states on free atoms' orbitals, made orthogonal by Löwdin's method, and our own script averages over energy, so counts and shares are approximate.", "A shell's centre is the mean energy of the middle 80% of its filled states, over all its element's atoms, and its marks are the means around their 10% and 90% points. Its count includes its share of the bonds, so a formally empty shell has one too.", "Energies are from the Fermi level, and states are counted down to −12 eV, or −17 for Y 4d. A shell may have gaps between its marks, so its centre is a mean and needn't be a level. Weight in a distant band can pull a mark far out, and the centre too.", "Densities of states are of both spins, and are converged to about 5%, except beside narrow peaks and in dips. Those at the Fermi level are averaged over about 0.1 eV, so beside a steep edge they take in its tail.", "The rest of the states lies in shells that aren't named, such as most elements' outer s, or in no orbital, as between the atoms. Most metals' empty p shells aren't projected on, so their neighbours' counts and shares take in part of that weight.", "The d shell of Y is wide enough to take in part of the neighbours' states, so its weight in the filled states and at the Fermi level can be too high.", "The remaining notes are on the crystal's structure and ground state.", "r²SCAN puts the magnetic metals Cr, Fe and Co too low in energy beside many of their compounds, so one that has been made can seem unstable, most of all where that element is among its competing phases.", "r²SCAN can give a metal moments that are too large, or that the real one lacks, and can choose the wrong order."], "caution": "The crystal's structure or ground state is in some doubt; see the notes after the results.", "values": {"filled_shells": {"Y 4d": {"electrons_per_atom": 2.4, "centre_eV": -2.53, "lower_mark_eV": -4.8, "upper_mark_eV": -0.6}, "Co 3d": {"electrons_per_atom": 7.8, "centre_eV": -2.48, "lower_mark_eV": -4.1, "upper_mark_eV": -0.8}, "Ni 3d": {"electrons_per_atom": 8.8, "centre_eV": -2.0, "lower_mark_eV": -3.6, "upper_mark_eV": -0.7}}, "states_at_the_fermi_level_per_eV_per_atom": 0.87, "mean_states_per_eV_per_atom_in_ranges_from_the_fermi_level": {"−1.5 to 0 eV": 1.23, "−0.3 to 0 eV": 1.0, "0 to 0.3 eV": 0.99, "0 to 1.5 eV": 0.9}, "shares_at_the_fermi_level_percent": {"Co 3d": 63, "Ni 3d": 13, "Y 4d": 12, "the rest": 12}, "states_at_the_fermi_level_per_eV_per_atom_of_its_element": {"Y 4d": 0.42, "Co 3d": 0.94, "Ni 3d": 0.67}}, "structure": {"cell": {"a": 4.929, "c": 24.78}, "sites": [["Y", "3a", 0, 0, 0], ["Y", "6c", 0, 0, 0.14], ["Co", "3b", 0, 0, 0.5], ["Co", "18h", 0.1692, 0.8308, 0.2524], ["Ni", "6c", 0, 0, 0.3316]], "relaxed_in": "r²SCAN", "starting_structure": "a calculated one from the Open Quantum Materials Database"}, "ground_state": {"method": "r²SCAN", "program": "our DFT code", "energy_above_hull_meV_per_atom": 53, "magnetic_order": "ferromagnetic", "kind_of_order_is_decided_in_this_method": false}, "notes_on_the_results": {"notes": ["Within 1.5 eV of the Fermi level the density of states, per eV and atom and averaged over about 0.1 eV, is highest (2.15) at −1.25 eV. Within 1.5 eV of the Fermi level it is lowest (0.63) at +1.40 eV.", "The remaining notes are on the crystal's structure and ground state.", "The magnetic order is undecided, since the lowest states are too close to rank with confidence."]}, "run_times": {"this_property": ["Our DFT code, r²SCAN single point with density of states (12 atoms, 9×9×9 k-mesh, 16×16×16 k-mesh for the density of states, spin-polarised): 91 s on 16 vCPUs (AMD EPYC)."]}}